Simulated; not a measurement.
{"formula": "Cs2VI5Cl", "space_group": "Cm", "property": "magnetic ground state among collinear orders", "method": {"name": "r²SCAN+U+rVV10 (U = 1 eV on V)", "program": "dft", "known_error": "On oxides and halides with a U in our tests, it told rightly whether a magnet has a net moment or is an antiferromagnet in 158 of 184, missed measured ordered moments by 0.3 μB on average, and gave an order to 10 of 11 that really have none. Its competing phases and elements may have used any of our builds. Put on one zero, their energies agreed within 0.13 meV per atom in nine of ten, but about one magnetic run in fifty ended in another state."}, "notes": ["The moments are spins alone, and a site's is that within a sphere whose radius is about 0.4 of its atom's shortest bond.", "A label such as I3 counts that element's sites, in the structure's order.", "The values with spin–orbit coupling rest on a further run, with no atom moved and the spins started along c. All the others leave it out.", "The polarisation is averaged over about 0.1 eV.", "Moments that are too large can reverse the polarisation's sign, as they do in iron.", "With a U, an order of the d orbitals can distort a crystal far more than it really does."], "caution": "Some of these results are doubtful; see the notes after them.", "structure": {"cell": {"a": 10.722, "b": 11.826, "c": 7.608, "beta": 133.26}, "sites": [["Cs", "4b", 0, 0.2377, 0], ["V", "2a", 0.4682, 0, 0.4718], ["I", "2a", 0.2647, 0, 0.9856], ["I", "2a", 0.7227, 0, 0.977], ["I", "2a", 0.7474, 0, 0.4995], ["I", "4b", 0.4937, 0.2332, 0.4932], ["Cl", "2a", 0.248, 0, 0.4526]], "relaxed_in": "r²SCAN+U+rVV10 (U = 1 eV on V)", "starting_structure": "a calculated one from the Alexandria database"}, "values": {"magnetic_order": "ferromagnetic", "kind_of_order_is_decided_in_this_method": false, "net_moment_μB_per_formula_unit": 1.0, "magnetisation_T": 0.033, "site_moments_μB": {"V": 1.51, "I3": -0.19, "I4": -0.05, "I1": -0.09, "I2": -0.17, "Cl": -0.04}, "spin_polarisation_at_fermi_level_percent": 74, "with_spin_orbit": {"sizes_of_spin_moments_μB": {"V": 1.66, "I": 0.08}, "net_spin_moment_μB_per_formula_unit": 1.43}, "without_it_on_the_same_k_points": {"sizes_of_spin_moments_μB": {"V": 1.52, "I": {"from": 0.05, "to": 0.19}}, "net_spin_moment_μB_per_formula_unit": 1.0}, "list_of_orders": [{"order": "parallel spins", "energy_meV_per_magnetic_atom": 0}, {"order": "spins opposed in none of the V–V pairs at 7.61 Å, none at 7.81 Å and all at 7.98 Å", "energy_meV_per_magnetic_atom": 2.4}, {"order": "spins opposed in none of the V–V pairs at 7.61 Å, all at 7.81 Å and half at 7.98 Å", "energy_meV_per_magnetic_atom": 3.2}, {"order": "spins opposed in half of the V–V pairs at 7.61 Å, half at 7.81 Å and none at 7.98 Å", "energy_meV_per_magnetic_atom": 12.7}, {"order": "spins opposed in all of the V–V pairs at 7.61 Å, all at 7.81 Å and all at 7.98 Å", "energy_meV_per_magnetic_atom": 18.9}]}, "ground_state": {"method": "r²SCAN+U+rVV10", "program": "dft", "energy_above_hull_meV_per_atom": 74}, "notes_on_the_results": {"notes": ["By their coarse meshes of k-points, the list's energies can be several meV off.", "The crystal's relaxation began in space group I4mm with 9 atoms in the primitive cell, and didn't keep that symmetry.", "The magnetic order is undecided, since the lowest states are too close to rank with confidence. One of them has opposed spins and no net moment, and the values are for another.", "This is the lowest state found from 11 collinear starts. The list's distances and energies, per V, are from rougher runs with fewer k-points, on the structure relaxed from parallel spins. With the two compared states relaxed and with the full k-points, the best other state (spins opposed in half of the pairs at 7.61 Å, half at 7.81 Å and none at 7.98 Å) lies 0.2 meV per V higher. The list leaves out further states, from +20 up.", "The best other state, which lay at +12.7 meV per V in the rougher runs, has relaxed into a structure that differs from the ground state's by a strain of up to 0.6% and shifts of up to 0.17 Å. A start with parallel spins that is relaxed from there reaches no clearly lower form.", "The electrons with a U may settle in several states, and this is the lowest that a search found in this cell. The orbitals with a U have less symmetry than the starting structure, and the atoms were free to follow.", "The minority spin has a gap of 1.93 eV, with the Fermi level within 0.05 eV of its lower edge.", "The crystal comes out as a metal with its U, which suits insulators: a U favours moments, and an order of charges or orbitals that would open a gap can be missed.", "Spin–orbit coupling takes the ground state's density of states at the Fermi level from 0.31 to 0.65 per eV per atom. So large a change may come from a sharp peak, and is then unreliable."]}}